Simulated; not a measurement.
{"formula": "BePH3", "space_group": "C2", "property": "Bader charges", "method": {"name": "r²SCAN+rVV10, with Bader's analysis of the density", "program": "our DFT code", "known_error": "In our tests on over 100 crystals, our DFT code's and VASP's mean charges of an element differed by 0.01 e in the median, and by about 0.3 e at most, in perchlorates, where our DFT code's match a calculation with all the electrons."}, "notes": ["Sites are numbered by element in the order of the structure's list, and are given only where an element's atoms differ by 0.05 e or more.", "A Bader charge is not an oxidation state: in a salt it's usually smaller, and in an alloy it also counts how the atoms share the space.", "Our own script averages the atoms' charges, and gives any maximum of the density on a bond between two like atoms of a non-metal or metalloid to those atoms.", "The remaining notes are on the crystal's structure and ground state.", "The gap in r²SCAN+rVV10 is typically 20 to 30% too narrow, by our tests."], "values": {"mean_charges_e": {"Be": 1.62, "P": 0.21, "H": -0.61}, "charges_of_unlike_sites_e": {"H1": -0.83, "H2": -0.51, "H3": -0.5}, "mean_basin_volumes_Å3": {"Be": 2.3, "P": 25.6, "H": 11.3}}, "structure": {"cell": {"a": 8.772, "b": 6.863, "c": 4.462, "beta": 106.15}, "sites": [["Be", "4c", 0.1135, 0, 0.4931], ["P", "4c", 0.2393, 0.2733, 0.6142], ["H", "4c", 0.0384, 0.9885, 0.748], ["H", "4c", 0.1368, 0.3812, 0.7477], ["H", "4c", 0.1602, 0.7106, 0.0949]], "relaxed_in": "r²SCAN+rVV10", "starting_structure": "a calculated one from the Alexandria database"}, "ground_state": {"method": "r²SCAN+rVV10", "program": "our DFT code", "energy_above_hull_meV_per_atom": 51, "magnetic_order": "none"}, "notes_on_the_results": {"notes": ["The basins leave out 4% of the cell, where the density is under 0.001 electrons per bohr³.", "The remaining notes are on the crystal's structure and ground state.", "The crystal's relaxation began in space group P1 with 10 atoms in the primitive cell, and ended within 0.03 Å of the higher symmetry of space group C2."]}, "run_times": {"this_property": ["Our DFT code, r²SCAN+rVV10 single point with Bader charges (10 atoms, 324 k-points): 8 s on 16 vCPUs (Intel Xeon)."]}}